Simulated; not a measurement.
{"formula": "ScHfRuGa", "space_group": "P4mm", "property": "optical response and colour of a metal", "method": {"name": "r²SCAN", "program": "dft", "known_error": "In our tests on 21 metals, its reflectance near 633 nm missed the measured one by 4 percentage points in the median, but by 19 to 28 in copper, TiN and AuAl₂, and in an earlier test by 38 in VN."}, "notes": ["The spectrum is that of independent particles, without local fields or spin–orbit coupling. The free electrons' damping isn't calculated, but taken as 0.1 eV. The transitions between bands are smeared by 0.1 eV, and their lifetimes, which would smooth peaks and dips, are left out.", "A reflectance is a flat surface's at normal incidence, and the colour is that of its mirror reflection in daylight. They and ε are means over polarisations. The film is free-standing and has that mean ε, and the sunlight is AM1.5G. The sphere is far smaller than the wavelength, and a value for a range is a mean over photon energy.", "The lowest plasmon is taken as the first energy at which ε₁ rises through zero with an ε₂ under 2, or under 5 if that zero is sharp. The strongest peak of energy loss can lie far higher. Over 8 eV ε₁ often grazes zero, so the plasmon can be many eV wide, and another zero could have counted. Its energy hasn't been tested against measurement."], "structure": {"cell": {"a": 3.264, "c": 6.586}, "sites": [["Sc", "1a", 0, 0, 0], ["Hf", "1a", 0, 0, 0.4769], ["Ru", "1b", 0.5, 0.5, 0.2463], ["Ga", "1b", 0.5, 0.5, 0.7394]], "relaxed_in": "r²SCAN", "starting_structure": "a calculated one from the Alexandria database"}, "values": {"unscreened_plasma_energy_of_free_electrons_eV": 3.1, "least_unscreened_plasma_energy_over_polarisations_eV": 2.41, "polarisation_of_plasmon_and_onset": "along c", "lowest_plasmon_eV": 14.38, "interband_onset_eV": null, "reflectance_percent": {"450 nm": 53, "550 nm": 54, "633 nm": 56, "650 nm": 58}, "permittivity_at_633_nm": {"ε1": 3.4, "ε2": 26}, "interband_ε2": {"0.5 eV": 19, "0.75 eV": 21, "1 eV": 24, "1.25 eV": 28, "1.5 eV": 33, "2 eV": 25, "3 eV": 19, "5 eV": 13}, "colour_CIELAB": {"L*": 78, "a*": 1, "b*": 1, "C*": 2}, "sunlight_absorbed_by_an_opaque_piece_percent": 45, "daylight_through_a_10_nm_film_percent": 18, "width_of_hyperbolic_range_eV": 0.0, "absorption_of_a_small_sphere_in_water_um2_per_um3": {"400 to 700 nm": 11, "700 to 1350 nm": 2.9}, "mean_interband_ε2_from_800_to_2500_nm": 25}, "ground_state": {"method": "r²SCAN", "program": "dft", "energy_above_hull_meV_per_atom": 93, "magnetic_order": "none"}, "notes_on_the_results": {"notes": ["The free electrons' plasma energy is 3.10 eV (2.4 across c and 4.1 along c). The plasmon is given for light polarised along c, where the crystal conducts best. That polarisation's ε₁ first rises through zero at 0.68 eV, but with an ε₂ of 22 that is too damped to count as a plasmon. The lowest zero that is sharp, or has little loss, is the plasmon at 14.38 eV.", "Up to 8 eV, the mean ε₂ of the transitions between bands has a local peak of 37 at 1.7 eV. For light polarised along c, the ε₂ of the transitions between bands is already over 1 at 0.3 eV, the lowest energy that is looked at, so no onset is given. A clear window, in which it stays under 1 just above the plasmon, is looked for only where the plasmon lies under 5 eV.", "At 633 nm, by axis, ε is 5.3 + 29i across c and −0.44 + 21i along c. Depending on the polarisation, it reflects 57% across c and 55% along c, a contrast of 2 points.", "The absorption of a small sphere of it in water has no strong, clear peak between 0.5 and 5 eV, but rises to 43 μm² per μm³ by 5 eV. The sphere's plasmon needs ε₁ near −3.5 and a small ε₂.", "From 2.90 eV to 3.27 eV, ε₁ is negative for one polarisation and positive for another, and that is the widest of several such stretches. But to count as hyperbolic it has to be larger in size than ε₂ in both, and no such range is 0.05 eV wide. Within that stretch it comes nearest at 3.08 eV, where ε is −1.3 + 18i across c and 2.4 + 17i along c."]}, "run_times": {"this_property": ["r²SCAN single point with independent-particle optics (4 atoms, 968 k-points, 484-point k-mesh for the optics, 71 bands, k·p interpolation between the k-points): 84 s on 4 vCPUs (Intel Xeon)."]}}